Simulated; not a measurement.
{"formula": "Ba4In2Se2S5", "space_group": "P4/mbm", "property": "electronic permittivity and Born charges", "method": {"name": "HSE06 perturbation theory, with the ions held, on the structure from r²SCAN+rVV10", "program": "dft", "known_error": "In our tests of HSE06 on 19 crystals without moments, the electronic permittivity was typically 2% from the measured one, and at worst 35% too low."}, "notes": ["The indices and the reflectance, at normal incidence, hold well below the gap and above the vibrations, and the polarisability is by Clausius and Mossotti's relation. A single permittivity is a mean over directions, and the single index and the reflectance follow from the mean electronic permittivity. The principal indices are listed lowest first, and the birefringence is their spread.", "Tensors have x along a and y in the plane of a and b, and a Born tensor is that of the atom at its site's listed position, with a row for each direction of the field. An element's sites are numbered in the structure's order.", "The structure's stability wasn't tested in HSE06.", "The remaining notes are on the crystal's structure and ground state.", "The gap in r²SCAN+rVV10 is typically 20 to 30% too narrow, by our tests."], "caution": "Some of these results are doubtful; see the notes after them.", "values": {"electronic_permittivity": 5.22, "refractive_index": 2.28, "principal_refractive_indices": [2.246, 2.246, 2.36], "birefringence": 0.114, "reflectance_below_the_gap": 0.153, "electronic_polarisability_Å3_per_formula_unit": 51.6, "electronic_permittivity_tensor": [[5.04, 0, 0], [0, 5.04, 0], [0, 0, 5.57]], "born_charges_e": [{"site": "Ba1", "mean": 2.75, "tensor": [[2.83, 0.07, 0], [-0.07, 2.83, 0], [0, 0, 2.59]]}, {"site": "Ba2", "mean": 2.75, "tensor": [[2.7, -0.1, 0], [-0.1, 2.7, 0], [0, 0, 2.84]]}, {"site": "In", "mean": 2.63, "tensor": [[2.32, -0.33, 0], [-0.33, 2.32, 0], [0, 0, 3.27]]}, {"site": "Se", "mean": -1.94, "tensor": [[-1.89, -0.16, 0], [-0.16, -1.89, 0], [0, 0, -2.06]]}, {"site": "S1", "mean": -2.67, "tensor": [[-2.58, 0.24, 0], [-0.24, -2.58, 0], [0, 0, -2.84]]}, {"site": "S2", "mean": -2.43, "tensor": [[-2.33, -0.23, -0.23], [-0.23, -2.33, -0.23], [-0.35, -0.35, -2.61]]}]}, "structure": {"cell": {"a": 8.26, "c": 10.847}, "sites": [["Ba", "4e", 0, 0, 0.2905], ["Ba", "4g", 0.1566, 0.6566, 0], ["In", "4f", 0, 0.5, 0.3464], ["Se", "4h", 0.1738, 0.6738, 0.5], ["S", "2a", 0, 0, 0], ["S", "8k", 0.3416, 0.8416, 0.2006]], "relaxed_in": "r²SCAN+rVV10", "starting_structure": "a guess, made by putting other elements into another crystal's structure, and relaxing or resizing it with learned potentials"}, "ground_state": {"method": "r²SCAN+rVV10", "program": "dft", "energy_above_hull_meV_per_atom": 0, "magnetic_order": "none"}, "notes_on_the_results": {"notes": ["Those differ slightly, which adds to the error of any difference between the runs, and can by itself fail a check.", "The field's k-mesh was a little too coarse. So HSE06's response is corrected by two thirds of the change that r²SCAN shows from that mesh to a converged one, since HSE06's electronic permittivity changed by about that share in our tests. Uncorrected, the mean electronic permittivity is 5.13."]}, "run_times": {"this_property": ["HSE06 single point (26 atoms, 8 k-points): 35 s on 16 vCPUs (Intel Xeon).", "HSE06 DFPT permittivity and Born charges with their ground state (26 atoms, 8 k-points): 15 min on 32 vCPUs (Intel Xeon).", "r²SCAN DFPT permittivity and Born charges with their ground state (26 atoms, 8 k-points): 71 s on 16 vCPUs (Intel Xeon).", "r²SCAN DFPT permittivity and Born charges with their ground state (26 atoms, 36 k-points, further k-points of its own for the field's response): 32 s on 16 vCPUs (AMD EPYC).", "Together these used 8.4 vCPU-hours."]}}